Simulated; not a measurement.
{"subject": "A step of wet etching: the Si–O bond of SiF₃–OSi(OH)₃, attacked in water by HF₂⁻, with no further water molecules", "context": "The cluster is a free molecule that stands for one site of SiO₂, with no lattice to hold it. The etchant is met in buffered and dilute HF. Clusters and etchants are crossed systematically, so this needn't be a workable etch, and one step's rate isn't a film's etch rate.", "cluster_smiles": "O[Si](O)(O)[O:2][Si:1](F)(F)F", "etchant_smiles": "[F-:3].F", "numbered_atoms": "1 is the centre, 2 leaves it, and 3 or an atom like it attacks. Protons on N, O, S and halogens are free to move, so the names are of the starting forms.", "total_charge": -1, "method": {"search": "A learned potential (OrbMol-v2), with a correction for the solvent that we fitted to DFT, searched at random for the complexes, intermediates and saddles, with protons passing directly or by way of the other molecules. It kept only paths on which the named etchant breaks the named bond, though a water may bind the centre too, and which leave the cluster's other bonds whole. So an attack by another of the molecules, on another bond or on a capping group may be faster. Most of that search ran on a quicker network that we taught to copy the potential, which then refined the lowest. All structures are closed shells, so no path by way of radicals, or of the solid's own electrons and holes, was searched.", "structures_and_vibrations": "B3LYP-D4 in PySCF, in a C-PCM continuum of water with SMD's radii (but at least 2 Å for metals), then converged the lowest candidates, followed each saddle downhill to both its ends by relaxations in short steps, and gave the vibrations, by differences of its forces. Its basis is def2-SVP on H to F, and def2-TZVP on heavier atoms without the main groups' f functions, with diffuse functions on N, chalcogens and halogens. Every structure, vibration and energy here is from DFT or beyond. ", "energies": "Final energies are single points by PySCF, in the def2-TZVPD basis with density fitting, in SMD's continuum of water at 25 °C, with SMD18's radii for Br and I and at least 2 Å for each metal. Elements past Kr have def2's scalar-relativistic core potentials, and there is no other relativity, no spin–orbit coupling and no counterpoise correction. The second continuum is C-PCM, with 1.2 times the van der Waals radii (1.32 Å for H, and at least 2.4 Å for metals) and no surface tensions. The values in a vacuum are on the same structures. There most ions with two or more negative charges don't bind their last electrons, which only the basis holds in. CCSD(T) is a composite estimate of its basis limit in a vacuum, with ωB97M-V's solvation energy added: Hartree–Fock in quadruple zeta, MP2's correlation extrapolated from triple and quadruple zeta (both by PySCF), and Psi4's DLPNO-CCSD(T) less its local MP2 in triple zeta, with its normal cut-offs, but for a tight one on pairs and looser ones on triples. The bases are jun-cc-pV(n+d)Z for H, B to F and Al to Cl, cc-pwCVnZ for the d block, and aug-cc-pwCVnZ less its highest diffuse shell for the heavier p block, with core potentials from Cu on. The d block's outer cores and the heavier p block's d shells are correlated, and other cores are frozen. On 14 small reactions of ours, the local approximation was 0.014 eV (0.6% of their mean size) from canonical CCSD(T) on average, and at most 0.04 eV (3%), and bound every complex a little too weakly.", "charges_and_bond_orders": "Charges, Wiberg's bond orders (both in intrinsic atomic orbitals) and frontier levels are ωB97M-V's in SMD. Atoms are numbered by their lines in that point's own structure, and angles are in degrees.", "free_energies": "A free energy adds to each method's energy the zero-point and thermal terms of a rigid rotor and harmonic oscillator, with Grimme's free-rotor entropy for soft modes, at 1 mol/L. Each state is the lowest arrangement that was found for it, with no symmetry number or entropy of conformers, so values are for one bond. Changes of conformer and of hydrogen bonds, the moves of protons away from an intermediate's centre or within the reactants' and products' complexes, and a metal's uptake of water are all taken to be fast.", "barriers_and_rates": "The barrier is the largest rise in free energy along the path, from the separate reactants, their complex, or any intermediate that is reached before that rise's top. B3LYP-D4, with estimated thermal terms, judges which minima off the path are so reached. But where such a minimum seemed deep enough to raise the barrier, and its way in lay within about 30 kJ/mol of that top, ωB97M-V at 25 °C settles it for all methods. Every method's barrier is along the path that is lowest by ωB97M-V, which needn't be its own lowest. Rates are Eyring's, with no tunnelling or recrossing. The continuum is that of pure water at 25 °C at every temperature, which is a rough stand-in for a hot or concentrated bath, and its own entropy is counted in the energy. Bringing molecules together costs a gas's entropy here, so a barrier from the separate reactants probably grows too fast with temperature, by roughly 15 kJ/mol in 100 K, and these rates give no reliable activation energy."}, "known_errors": "These calculations missed their check against measurements, in every method. On 31 measured rates of molecules in water, ωB97M-V's barriers are 13 kJ/mol (17%) off on average, which is over a hundredfold in rate. It orders 49 of 53 clearly different pairs of molecules' rates rightly, but its differences are about as far off as the measured ones are large. Against 19 etch rates of Si, Ge and their compounds, each taken as one site's barrier, it's 27 kJ/mol (30%) off, and orders only 16 of 21 clear pairs rightly, so it doesn't predict selectivities. Its 22 activation energies are 30 kJ/mol (51%) too low on average. No molecule tested an oxidation, fluoride's attack on Si, or any bond of Si or Ge but Si–O, and nothing tested HfO₂, ZrO₂, a low-k film or any III–V compound but AlN. For Si–O bonds, ωB97M-V's barriers are 13 kJ/mol (19%) too high on average for four methylsiloxanes with H₃O⁺ and OH⁻, but 30 (30%) too low against six etch rates of silica. The continuum alone hydrates a small ion too weakly, so with few waters the separate reactants lie too high, by tens of kJ/mol where there are none, and the levels above them are too low. The barrier can still be much higher, with so little water to carry a proton or hydrate the group that leaves. In our own tests, three new searches in place of the one, with an earlier and less thorough way of following them up, moved 102 barriers by 4 kJ/mol (6%) on average, 13 of them by over 10, and by at most 26. Converging and vibrating the structures again in a triple-zeta basis on every atom moved 21 smaller cases' barriers by 1.2 kJ/mol (1.4%) on average, and by at most 4. The forces leave out the grid's response. Adding it, on a finer grid, moved 34 structures' free energies by 0.3 kJ/mol on average (0.4% of a typical barrier), and by at most 3.", "separate_reactants": {"about": "The zero of every level is the cluster alone at 1 mol/L, and the etchant together with its waters at 1 mol/L, each in the continuum.", "cluster": {"centre": "Si6", "centre's_charge": 2.16, "centre's_neighbours": [{"atoms": "Si6–O5", "group": "O(Si), which leaves", "length_ang": 1.58, "bond_order": 0.79, "charge": -1.03, "hydrogen_bonds_accepted": 0}, {"atoms": "Si6–F7", "group": "F", "length_ang": 1.584, "bond_order": 0.66, "charge": -0.57, "hydrogen_bonds_accepted": 0, "angle_from_the_leaving_atom": 112}, {"atoms": "Si6–F8", "group": "F", "length_ang": 1.582, "bond_order": 0.67, "charge": -0.57, "hydrogen_bonds_accepted": 0, "angle_from_the_leaving_atom": 111}, {"atoms": "Si6–F9", "group": "F", "length_ang": 1.584, "bond_order": 0.66, "charge": -0.57, "hydrogen_bonds_accepted": 0, "angle_from_the_leaving_atom": 112}], "highest_filled_eV": -11.769, "lowest_empty_eV": 0.443, "imaginary_modes_counted_as_real_per_cm": ["36i"]}, "etchant_with_its_waters": {"molecules": "HF₂⁻", "highest_filled_eV": -11.583}}, "mechanism": "associative: the centre takes a new group, and the bond breaks afterwards", "lowest_path_found": [{"point": "the reactants' complex", "molecules": "Si₂H₃O₄F₃ + HF₂⁻", "free_energy_at_25_C_kJ_per_mol": {"ωB97M-V": -8.5, "PBE0-D3(BJ)": -10.6, "r²SCAN-D4": -16.3, "LC-ωPBE-D3(BJ)": -3.4, "CCSD(T)": -8.2, "ωB97M-V in C-PCM": -8.6}, "energy_without_thermal_terms_by_ωB97M-V_kJ_per_mol": -51.9, "centre": "Si6", "centre's_charge": 2.16, "centre's_neighbours": [{"atoms": "Si6–O5", "group": "O(Si), which leaves", "length_ang": 1.576, "bond_order": 0.8, "charge": -1.03, "hydrogen_bonds_accepted": 0}, {"atoms": "Si6–F7", "group": "F", "length_ang": 1.585, "bond_order": 0.66, "charge": -0.57, "hydrogen_bonds_accepted": 0, "angle_from_the_leaving_atom": 112}, {"atoms": "Si6–F8", "group": "F", "length_ang": 1.584, "bond_order": 0.66, "charge": -0.57, "hydrogen_bonds_accepted": 0, "angle_from_the_leaving_atom": 111}, {"atoms": "Si6–F9", "group": "F", "length_ang": 1.586, "bond_order": 0.66, "charge": -0.57, "hydrogen_bonds_accepted": 0, "angle_from_the_leaving_atom": 113}], "imaginary_modes_counted_as_real_per_cm": ["27i"]}, {"point": "saddle 1", "what": "Between the two ends of its descents, Si6–F10 forms and H15 moves from F10 to F11.", "unstable_mode_per_cm": "87i", "that_mode_mostly_changes": ["Si6–F10"], "free_energy_at_25_C_kJ_per_mol": {"ωB97M-V": 0.0, "PBE0-D3(BJ)": 5.5, "r²SCAN-D4": -6.0, "LC-ωPBE-D3(BJ)": 9.7, "CCSD(T)": 3.9, "ωB97M-V in C-PCM": 2.5}, "energy_without_thermal_terms_by_ωB97M-V_kJ_per_mol": -47.6, "centre": "Si6", "centre's_charge": 2.11, "centre's_neighbours": [{"atoms": "Si6–O5", "group": "O(Si), which leaves", "length_ang": 1.587, "bond_order": 0.77, "charge": -1.02, "hydrogen_bonds_accepted": 0}, {"atoms": "Si6–F7", "group": "F", "length_ang": 1.61, "bond_order": 0.62, "charge": -0.59, "hydrogen_bonds_accepted": 0, "angle_from_the_leaving_atom": 104}, {"atoms": "Si6–F8", "group": "F", "length_ang": 1.589, "bond_order": 0.65, "charge": -0.57, "hydrogen_bonds_accepted": 0, "angle_from_the_leaving_atom": 117}, {"atoms": "Si6–F9", "group": "F", "length_ang": 1.588, "bond_order": 0.65, "charge": -0.57, "hydrogen_bonds_accepted": 0, "angle_from_the_leaving_atom": 118}, {"atoms": "Si6–F10", "group": "FH", "length_ang": 2.434, "bond_order": 0.14, "charge": -0.6, "hydrogen_bonds_accepted": 0, "angle_from_the_leaving_atom": 82}], "other_changing_bonds": [{"atoms": "F10–H15", "length_ang": 1.126, "bond_order": 0.42}, {"atoms": "F11–H15", "length_ang": 1.156, "bond_order": 0.4}]}, {"point": "intermediate 1", "what": "an adduct", "molecules": "Si₂H₃O₄F₄⁻ + HF", "free_energy_at_25_C_kJ_per_mol": {"ωB97M-V": -32.8, "PBE0-D3(BJ)": -26.4, "r²SCAN-D4": -31.8, "LC-ωPBE-D3(BJ)": -25.1, "CCSD(T)": -32.9, "ωB97M-V in C-PCM": -31.9}, "energy_without_thermal_terms_by_ωB97M-V_kJ_per_mol": -84.3, "centre": "Si6", "centre's_charge": 2.06, "centre's_neighbours": [{"atoms": "Si6–O5", "group": "O(Si), which leaves", "length_ang": 1.653, "bond_order": 0.67, "charge": -1.03, "hydrogen_bonds_accepted": 0}, {"atoms": "Si6–F7", "group": "F", "length_ang": 1.679, "bond_order": 0.53, "charge": -0.64, "hydrogen_bonds_accepted": 0, "angle_from_the_leaving_atom": 92}, {"atoms": "Si6–F8", "group": "F", "length_ang": 1.634, "bond_order": 0.6, "charge": -0.6, "hydrogen_bonds_accepted": 0, "angle_from_the_leaving_atom": 120}, {"atoms": "Si6–F9", "group": "F", "length_ang": 1.634, "bond_order": 0.6, "charge": -0.6, "hydrogen_bonds_accepted": 0, "angle_from_the_leaving_atom": 120}, {"atoms": "Si6–F10", "group": "F", "length_ang": 1.722, "bond_order": 0.49, "charge": -0.63, "hydrogen_bonds_accepted": 1, "angle_from_the_leaving_atom": 92}]}, {"point": "saddle 2", "what": "Between the two ends of its descents, Si6–F10 forms and H15 moves from F10 to O5.", "unstable_mode_per_cm": "824i", "that_mode_mostly_changes": ["O5–H15", "F10–H15"], "free_energy_at_25_C_kJ_per_mol": {"ωB97M-V": 22.6, "PBE0-D3(BJ)": 34.0, "r²SCAN-D4": 17.9, "LC-ωPBE-D3(BJ)": 32.7, "CCSD(T)": 33.5, "ωB97M-V in C-PCM": 27.7}, "energy_without_thermal_terms_by_ωB97M-V_kJ_per_mol": -25.3, "centre": "Si6", "centre's_charge": 2.03, "centre's_neighbours": [{"atoms": "Si6–O5", "group": "OH(Si), which leaves", "length_ang": 1.829, "bond_order": 0.44, "charge": -0.94, "hydrogen_bonds_accepted": 0}, {"atoms": "Si6–F7", "group": "F", "length_ang": 1.646, "bond_order": 0.56, "charge": -0.61, "hydrogen_bonds_accepted": 0, "angle_from_the_leaving_atom": 98}, {"atoms": "Si6–F8", "group": "F", "length_ang": 1.657, "bond_order": 0.56, "charge": -0.63, "hydrogen_bonds_accepted": 0, "angle_from_the_leaving_atom": 88}, {"atoms": "Si6–F9", "group": "F", "length_ang": 1.647, "bond_order": 0.58, "charge": -0.61, "hydrogen_bonds_accepted": 0, "angle_from_the_leaving_atom": 160}, {"atoms": "Si6–F10", "group": "F", "length_ang": 2.093, "bond_order": 0.24, "charge": -0.55, "hydrogen_bonds_accepted": 1, "angle_from_the_leaving_atom": 69}, {"atoms": "Si6–F11", "group": "F", "length_ang": 1.675, "bond_order": 0.53, "charge": -0.62, "hydrogen_bonds_accepted": 0, "angle_from_the_leaving_atom": 88}], "other_changing_bonds": [{"atoms": "O5–H15", "length_ang": 1.231, "bond_order": 0.38}, {"atoms": "F10–H15", "length_ang": 1.144, "bond_order": 0.4}]}, {"point": "intermediate 2", "what": "an adduct", "molecules": "Si₂H₄O₄F₅⁻", "free_energy_at_25_C_kJ_per_mol": {"ωB97M-V": -52.2, "PBE0-D3(BJ)": -33.7, "r²SCAN-D4": -50.0, "LC-ωPBE-D3(BJ)": -37.7, "CCSD(T)": -45.3, "ωB97M-V in C-PCM": -44.8}, "energy_without_thermal_terms_by_ωB97M-V_kJ_per_mol": -112.0, "centre": "Si6", "centre's_charge": 2.03, "centre's_neighbours": [{"atoms": "Si6–O5", "group": "OH(Si), which leaves", "length_ang": 2.068, "bond_order": 0.28, "charge": -0.83, "hydrogen_bonds_accepted": 0}, {"atoms": "Si6–F7", "group": "F", "length_ang": 1.698, "bond_order": 0.5, "charge": -0.62, "hydrogen_bonds_accepted": 1, "angle_from_the_leaving_atom": 85}, {"atoms": "Si6–F8", "group": "F", "length_ang": 1.67, "bond_order": 0.54, "charge": -0.64, "hydrogen_bonds_accepted": 0, "angle_from_the_leaving_atom": 85}, {"atoms": "Si6–F9", "group": "F", "length_ang": 1.654, "bond_order": 0.56, "charge": -0.63, "hydrogen_bonds_accepted": 0, "angle_from_the_leaving_atom": 179}, {"atoms": "Si6–F10", "group": "F", "length_ang": 1.674, "bond_order": 0.54, "charge": -0.64, "hydrogen_bonds_accepted": 0, "angle_from_the_leaving_atom": 85}, {"atoms": "Si6–F11", "group": "F", "length_ang": 1.689, "bond_order": 0.51, "charge": -0.63, "hydrogen_bonds_accepted": 0, "angle_from_the_leaving_atom": 84}]}, {"point": "saddle 3", "what": "Between the two ends of its descents, Si6–O5 breaks.", "unstable_mode_per_cm": "54i", "that_mode_mostly_changes": ["O5–Si6"], "free_energy_at_25_C_kJ_per_mol": {"ωB97M-V": -43.6, "PBE0-D3(BJ)": -29.9, "r²SCAN-D4": -43.6, "LC-ωPBE-D3(BJ)": -28.8, "CCSD(T)": -42.1, "ωB97M-V in C-PCM": -36.2}, "energy_without_thermal_terms_by_ωB97M-V_kJ_per_mol": -101.6, "centre": "Si6", "centre's_charge": 2.08, "centre's_neighbours": [{"atoms": "Si6–O5", "group": "OH(Si), which leaves", "length_ang": 3.041, "bond_order": 0.04, "charge": -0.9, "hydrogen_bonds_accepted": 0}, {"atoms": "Si6–F7", "group": "F", "length_ang": 1.654, "bond_order": 0.57, "charge": -0.59, "hydrogen_bonds_accepted": 1, "angle_from_the_leaving_atom": 72}, {"atoms": "Si6–F8", "group": "F", "length_ang": 1.689, "bond_order": 0.53, "charge": -0.61, "hydrogen_bonds_accepted": 1, "angle_from_the_leaving_atom": 82}, {"atoms": "Si6–F9", "group": "F", "length_ang": 1.62, "bond_order": 0.6, "charge": -0.6, "hydrogen_bonds_accepted": 0, "angle_from_the_leaving_atom": 177}, {"atoms": "Si6–F10", "group": "F", "length_ang": 1.64, "bond_order": 0.59, "charge": -0.61, "hydrogen_bonds_accepted": 0, "angle_from_the_leaving_atom": 70}, {"atoms": "Si6–F11", "group": "F", "length_ang": 1.665, "bond_order": 0.56, "charge": -0.63, "hydrogen_bonds_accepted": 0, "angle_from_the_leaving_atom": 87}]}, {"point": "the products' complex", "molecules": "SiF₅⁻ + SiH₄O₄", "free_energy_at_25_C_kJ_per_mol": {"ωB97M-V": -53.8, "PBE0-D3(BJ)": -42.9, "r²SCAN-D4": -54.0, "LC-ωPBE-D3(BJ)": -40.9, "CCSD(T)": -55.1, "ωB97M-V in C-PCM": -45.8}, "energy_without_thermal_terms_by_ωB97M-V_kJ_per_mol": -105.8, "centre": "Si6", "centre's_charge": 2.1, "centre's_neighbours": [{"atoms": "Si6–O5", "group": "OH(Si), which leaves", "length_ang": 3.781, "bond_order": 0, "charge": -0.92, "hydrogen_bonds_accepted": 0}, {"atoms": "Si6–F7", "group": "F", "length_ang": 1.636, "bond_order": 0.59, "charge": -0.59, "hydrogen_bonds_accepted": 1}, {"atoms": "Si6–F8", "group": "F", "length_ang": 1.669, "bond_order": 0.55, "charge": -0.64, "hydrogen_bonds_accepted": 0}, {"atoms": "Si6–F9", "group": "F", "length_ang": 1.625, "bond_order": 0.61, "charge": -0.6, "hydrogen_bonds_accepted": 0}, {"atoms": "Si6–F10", "group": "F", "length_ang": 1.626, "bond_order": 0.61, "charge": -0.6, "hydrogen_bonds_accepted": 0}, {"atoms": "Si6–F11", "group": "F", "length_ang": 1.7, "bond_order": 0.51, "charge": -0.61, "hydrogen_bonds_accepted": 1}]}], "barrier": {"at_25_C_kJ_per_mol": {"ωB97M-V": 55.4, "PBE0-D3(BJ)": 60.5, "r²SCAN-D4": 49.7, "LC-ωPBE-D3(BJ)": 57.8, "CCSD(T)": 66.4, "ωB97M-V in C-PCM": 59.7}, "range_over_the_methods_kJ_per_mol": 16.7, "that_range_as_percent_of_ωB97M-V's_barrier": 30, "by_ωB97M-V_it_runs": "from intermediate 1 to saddle 2", "its_parts_by_ωB97M-V_kJ_per_mol": {"energy_in_a_vacuum": 68.4, "the_continuum": -9.4, "zero_point_energy": -8.7, "thermal_enthalpy": -2.6, "minus_T_times_entropy": 7.7}, "the_same_rise_by_the_structures'_B3LYP-D4_kJ_per_mol": 74.3}, "rates": [{"celsius": 25, "barrier_by_ωB97M-V_kJ_per_mol": 55.4, "log10_of_the_rate_per_second_with_1_mol_per_L_of_etchant": {"ωB97M-V": 3.1, "PBE0-D3(BJ)": 2.2, "r²SCAN-D4": 4.1, "LC-ωPBE-D3(BJ)": 2.7, "CCSD(T)": 1.2, "ωB97M-V in C-PCM": 2.3}, "log10_of_the_dilute_rate_constant_from_the_separate_reactants_by_ωB97M-V_L_per_mol_s": 8.8}, {"celsius": 80, "barrier_by_ωB97M-V_kJ_per_mol": 56.3, "log10_of_the_rate_per_second_with_1_mol_per_L_of_etchant": {"ωB97M-V": 4.5, "PBE0-D3(BJ)": 3.8, "r²SCAN-D4": 5.4, "LC-ωPBE-D3(BJ)": 4.2, "CCSD(T)": 2.9, "ωB97M-V in C-PCM": 3.9}}], "net_reaction": {"about": "That bond's reaction with the neutral reagent, between separate molecules in the continuum with no explicit water, each at 1 mol/L but for water, which is pure. Against eight measured equilibria, ωB97M-V's net reactions are 28 kJ/mol (109%) too favourable for the four in which HF replaces a borate's OH, and 6 (47%) off on average for the rest. Against the NBS tables (Wagman et al., J. Phys. Chem. Ref. Data 11, Suppl. 2, 1982), ωB97M-V in SMD hydrates a lone HF 14 kJ/mol (43%) too weakly, and a water 4 kJ/mol (16%) too strongly, which by itself makes the side with HF too high.", "smiles": "F + O[Si](O)(O)O[Si](F)(F)F >> F[Si](F)(F)F + O[Si](O)(O)O", "free_energy_at_25_C_kJ_per_mol": {"ωB97M-V": -12.5, "PBE0-D3(BJ)": -11.0, "r²SCAN-D4": -15.7, "LC-ωPBE-D3(BJ)": -8.5, "CCSD(T)": -12.9, "ωB97M-V in C-PCM": -8.7}, "energy_without_thermal_terms_by_ωB97M-V_kJ_per_mol": -4.9}, "other_saddles_or_held_points": {"about": "These are the structures' own B3LYP-D4 energies, with no thermal terms, above the reactants' complex. None is on the paths above.", "list": [{"between": ["intermediate 1", "an adduct"], "is_a_saddle": true, "energy_kJ_per_mol": 60.3, "changing_bonds_ang": ["O–H 1.26", "F–H 1.09", "F–H 2.60"]}, {"between": ["intermediate 2", "an adduct"], "is_a_saddle": true, "energy_kJ_per_mol": 64.4, "changing_bonds_ang": ["O–H 1.24", "Si–F 3.05", "F–H 1.11"]}]}, "starts_in_the_search": 10790, "series": ["Si–OSi(OH)₃, with OH or F on the centre, in which what changes is the number of F groups on the centre", "SiF–OSi(OH)₃, with F or OSi(OH)₃ on the centre, in which what changes is the number of OSi(OH)₃ groups on the centre", "SiF₃ bound to another Si through O, in which what changes is the group that leaves", "SiF₃ bound to a glass's dopant through O, in which what changes is the group that leaves", "MF₃–OM(OH)₃, in which what changes is the element M", "MF₃–OSi(OH)₃, in which what changes is the element M", "SiF₃–OSi(OH)₃ with each etchant"], "structures_ang": {"the separate cluster": ["O -0.281 1.280 1.276", "Si -0.908 -0.029 0.536", "O -2.305 0.234 -0.246", "O -1.263 -1.268 1.523", "O 0.275 -0.456 -0.522", "Si 1.671 -0.263 -1.237", "F 1.926 1.240 -1.670", "F 1.758 -1.148 -2.545", "F 2.882 -0.685 -0.307", "H -0.795 1.749 1.951", "H -2.367 0.950 -0.896", "H -0.592 -1.604 2.136"], "the reactants' complex": ["O -1.982 1.533 0.806", "Si -0.775 0.471 0.550", "O 0.664 1.128 0.909", "O -1.065 -0.924 1.321", "O -0.856 0.214 -1.082", "Si -0.255 0.293 -2.537", "F 0.869 -0.797 -2.788", "F -1.378 0.049 -3.626", "F 0.402 1.701 -2.853", "F 2.518 -0.617 1.515", "F 1.065 -2.360 1.774", "H -2.160 1.833 1.710", "H 1.426 0.531 1.137", "H -0.306 -1.539 1.509", "H 1.832 -1.515 1.655"], "saddle 1": ["O 1.854 0.788 -0.523", "Si 1.161 -0.613 -0.038", "O 1.119 -0.842 1.562", "O 1.951 -1.924 -0.604", "O -0.344 -0.546 -0.678", "Si -1.731 0.112 -1.080", "F -2.258 -0.799 -2.298", "F -2.932 -0.056 -0.052", "F -1.699 1.539 -1.775", "F -1.143 1.641 0.720", "F -0.578 0.734 2.735", "H 2.772 0.967 -0.269", "H 0.509 -0.270 2.102", "H 2.213 -1.945 -1.536", "H -0.892 1.215 1.733"], "intermediate 1": ["O 0.982 -1.866 1.206", "Si 0.178 -1.057 0.044", "O -0.387 -2.265 -0.889", "O 1.202 -0.081 -0.818", "O -0.996 -0.116 0.637", "Si -1.549 1.434 0.793", "F -2.859 0.933 1.717", "F -2.573 2.054 -0.318", "F -1.031 2.362 2.034", "F -0.244 2.057 -0.144", "F 3.296 -0.540 -2.092", "H 1.432 -1.366 1.902", "H -0.877 -2.048 -1.696", "H 0.951 0.867 -0.785", "H 2.475 -0.368 -1.590"], "saddle 2": ["O -2.834 0.444 0.001", "Si -1.247 0.765 0.123", "O -0.840 1.910 -0.968", "O -1.062 1.228 1.677", "O -0.313 -0.560 -0.186", "Si 1.504 -0.750 -0.264", "F 1.833 0.622 -1.112", "F 1.288 -1.711 -1.595", "F 3.008 -1.377 -0.023", "F 0.617 -2.326 0.789", "F 1.576 0.010 1.227", "H -3.228 0.317 -0.875", "H 0.077 1.919 -1.290", "H -0.170 1.116 2.046", "H -0.208 -1.608 0.451"], "intermediate 2": ["O 0.834 0.483 2.200", "Si 1.299 0.343 0.648", "O 2.820 -0.209 0.768", "O 1.202 1.708 -0.226", "O 0.329 -0.756 -0.175", "Si -1.629 -0.385 -0.724", "F -0.962 0.875 -1.645", "F -1.327 -1.447 -1.977", "F -3.191 -0.050 -1.153", "F -2.006 -1.668 0.284", "F -1.610 0.652 0.609", "H -0.109 0.667 2.342", "H 3.383 -0.240 -0.020", "H 0.465 1.734 -0.870", "H 0.503 -1.706 -0.061"], "saddle 3": ["O -0.613 2.997 1.046", "Si -0.130 1.482 0.687", "O -0.753 0.594 1.909", "O 1.502 1.455 0.596", "O -0.646 0.919 -0.768", "Si 0.203 -2.000 -0.853", "F 1.567 -1.082 -0.676", "F -0.014 -1.861 0.816", "F 0.630 -3.561 -0.808", "F -1.426 -1.895 -1.015", "F 0.352 -1.822 -2.502", "H -0.321 3.729 0.483", "H -0.640 -0.369 1.799", "H 1.883 0.663 0.178", "H -1.592 0.750 -0.892"], "the products' complex": ["O 0.583 0.461 1.798", "Si 1.629 0.241 0.566", "O 3.086 0.299 1.300", "O 1.583 1.413 -0.575", "O 1.344 -1.165 -0.232", "Si -2.286 -0.235 -0.737", "F -1.123 0.738 -1.352", "F -2.586 -0.847 -2.260", "F -3.809 0.319 -0.620", "F -1.935 -1.722 -0.183", "F -1.949 0.398 0.804", "H -0.369 0.453 1.570", "H 3.884 0.174 0.765", "H 0.785 1.436 -1.128", "H 1.164 -1.964 0.285"]}, "run_times": ["search by a learned potential (OrbMol-v2) plus a model of solvation, 2 runs (12 to 15 atoms): 83 to 1,082 s each on 16 vCPUs (AMD EPYC, Intel Xeon).", "convergence of saddles, with the descents to their ends, by B3LYP-D4 in C-PCM water, in PySCF, 5 runs (15 atoms): 226 to 857 s each on 8 vCPUs (AMD EPYC, Intel Xeon).", "relaxation of the lowest candidates by B3LYP-D4 in C-PCM water, in PySCF, 4 runs (15 atoms): 244 to 528 s each on 8 vCPUs (AMD EPYC, Intel Xeon).", "vibrations by B3LYP-D4 in C-PCM water, in PySCF, 8 runs (12 to 15 atoms): 113 to 265 s each on 16 vCPUs (AMD EPYC, Intel Xeon).", "def2-TZVPD single points in PySCF, in four functionals in SMD water, and in ωB97M-V also in C-PCM and a vacuum, 14 runs (2 to 15 atoms): 11 to 478 s each on 4 vCPUs (AMD EPYC, Intel Xeon).", "relaxation of the lowest candidates by B3LYP-D4 in C-PCM water, in PySCF, 6 runs (2 to 12 atoms): 12 to 435 s each on 4 vCPUs (AMD EPYC, Intel Xeon).", "search by a learned potential (OrbMol-v2) plus a model of solvation, 4 runs (2 to 9 atoms): 11 to 208 s each on 4 vCPUs (AMD EPYC, Intel Xeon).", "vibrations by B3LYP-D4 in C-PCM water, in PySCF, 4 runs (2 to 9 atoms): 6 to 62 s each on 4 vCPUs (AMD EPYC)."]}